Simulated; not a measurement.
{"formula": "CH4BaN6O4", "space_group": "P-1", "property": "Bader charges", "method": {"name": "r²SCAN+rVV10, with Bader's analysis of the density", "program": "our DFT code", "known_error": "In our tests on over 100 crystals, our DFT code's and VASP's mean charges of an element differed by 0.01 e in the median, and by about 0.3 e at most, in perchlorates, where our DFT code's match a calculation with all the electrons."}, "notes": ["Sites are numbered by element in the order of the structure's list, and are given only where an element's atoms differ by 0.05 e or more.", "A Bader charge is not an oxidation state: in a salt it's usually smaller, and in an alloy it also counts how the atoms share the space.", "Our own script averages the atoms' charges, and gives any maximum of the density on a bond between two like atoms of a non-metal or metalloid to those atoms.", "The remaining notes are on the crystal's structure and ground state.", "The gap in r²SCAN+rVV10 is typically 20 to 30% too narrow, by our tests."], "values": {"mean_charges_e": {"Ba": 1.7, "C": 1.49, "O": -0.94, "N": -0.32, "H": 0.62}, "charges_of_unlike_sites_e": {"O1": -1.27, "O2": -1.27, "O3": -0.61, "O4": -0.62, "N1": -0.73, "N2": -0.63, "N3": -0.18, "N4": 0.58, "N5": -0.76, "N6": -0.19}, "mean_basin_volumes_Å3": {"Ba": 24.6, "C": 5.0, "O": 15.6, "N": 11.2, "H": 1.7}}, "structure": {"cell": {"a": 6.569, "b": 7.137, "c": 8.177, "alpha": 103.29, "beta": 98.14, "gamma": 113.06}, "sites": [["Ba", "2i", 0.1592, 0.1315, 0.2986], ["C", "2i", 0.2481, 0.4778, 0.9305], ["O", "2i", 0.2148, 0.9307, 0.5551], ["O", "2i", 0.2217, 0.9846, 0.961], ["O", "2i", 0.2279, 0.5694, 0.3581], ["O", "2i", 0.3466, 0.801, 0.2169], ["N", "2i", 0.1771, 0.3079, 0.7876], ["N", "2i", 0.2003, 0.4431, 0.0825], ["N", "2i", 0.2606, 0.3893, 0.6667], ["N", "2i", 0.2606, 0.6088, 0.2173], ["N", "2i", 0.3699, 0.6597, 0.898], ["N", "2i", 0.3754, 0.5979, 0.7318], ["H", "2i", 0.2256, 0.7995, 0.496], ["H", "2i", 0.2668, 0.8683, 0.9566], ["H", "2i", 0.3611, 0.0222, 0.6411], ["H", "2i", 0.3674, 0.1109, 0.9795]], "relaxed_in": "r²SCAN+rVV10", "starting_structure": "a calculated one from the Materials Cloud three-dimensional crystals database, as copied in the data set Massive Atomic Diversity"}, "ground_state": {"method": "r²SCAN+rVV10", "program": "our DFT code", "energy_above_hull_meV_per_atom": 362, "magnetic_order": "none"}, "run_times": {"this_property": ["Our DFT code, r²SCAN+rVV10 single point with Bader charges (32 atoms, 140 k-points): 22 s on 16 vCPUs (AMD EPYC)."]}}